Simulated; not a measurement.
{"formula": "ScPt3", "space_group": "Pm-3m", "property": "pair of antisites", "of": {"defect": "Pt and Sc on each other's sites", "charge": 0}, "method": {"name": "r²SCAN supercell, relaxed in a fixed cell", "program": "dft", "known_error": "It wasn't checked against measurement; in our tests larger cells changed it by up to 0.52 eV, and may change it by more where the two atoms aren't neighbours or leave their sites."}, "notes": ["Two nearby atoms of unlike elements, from among Pt and Sc, were exchanged in a supercell of 48 atoms that repeats every 9.7 Å, and all atoms were relaxed in the fixed cell.", "The values leave out spin–orbit coupling."], "structure": {"cell": {"a": 3.978}, "sites": [["Sc", "1a", 0, 0, 0], ["Pt", "3c", 0, 0.5, 0.5]], "relaxed_in": "r²SCAN", "starting_structure": "a measured one from the Crystallography Open Database"}, "values": {"energy_to_exchange_two_nearby_atoms_eV": 3.16}, "ground_state": {"method": "r²SCAN", "program": "dft", "energy_above_hull_meV_per_atom": 0, "magnetic_order": "none"}, "notes_on_the_results": {"notes": ["The pair is Pt–Sc (2.81 Å), whose exchange takes 3.16 eV.", "The mean distance to the atoms that were nearest to each site goes from 2.81 to 2.83 Å with Sc on Pt's site (9 Pt and 3 Sc, which end at 2.64 to 3.08 Å) and from 2.81 to 2.79 Å with Pt on Sc's site (1 Sc and 11 Pt, which end at 2.64 to 2.85 Å).", "The final run's finer k-points raised the swap's energy by 0.11 eV, which is included. A learned potential (PET-OMat) gave DFT its first guess, and found no other low minimum by pushing the atoms around this pair, leaving aside any in which it goes back."]}, "run_times": {"this_property": ["The learned potential PET-OMat, relaxations of a supercell with an antisite pair (48 atoms, 1 defect position): 22 s on 16 vCPUs (AMD EPYC).", "r²SCAN relaxation in a fixed cell, 2 runs (48 atoms, 3×3×3 k-mesh, 4 steps): 60 to 71 s each on 16 vCPUs (AMD EPYC).", "r²SCAN single point, 3 runs (48 atoms): from 97 s (3×3×3 k-mesh, spin-polarised) to 3.3 min (192 k-points) on 16 vCPUs (AMD EPYC), summing to 7.2 min.", "r²SCAN single point, 2 runs (4 atoms): 10 s (324 k-points) and 28 s (2,304 k-points) on 4 vCPUs (Intel Xeon).", "Together these used 2.6 vCPU-hours.", "Its runs, timed or not, include those on the perfect crystal."]}}